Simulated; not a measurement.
{"material": "amorphous In₅₁Ge₂₉W₂₀ oxide", "nominal_atomic_percent": {"Ge": 9.85, "In": 17.32, "O": 66.04, "W": 6.79}, "how_its_cells_were_made": "The learned potential PET-MAD-S 1.6 cooled 6 melts of about 102 atoms (starting temperature 3300 to 3700 K) at 74 to 82 K/ps, with its pressure corrected to DFT's, to 45% of their starting temperature, and then to 300 K in a few ps. VASP, in r²SCAN+rVV10 without spin, then relaxed each glass's atoms and volume at 0 K. Springs kept the hot anions from pairing. So fast a quench leaves more disorder than a real glass has, and the composition may really crystallise or unmix.", "cell": "Number 2 of 6. One cell's values scatter about the glass's.", "atoms_in_the_cell": {"Ge": 10, "In": 18, "O": 68, "W": 7}, "structure": {"method": "A learned potential's quench, last relaxed in r²SCAN+rVV10 by our DFT code.", "cubic_cell_side_angstrom": 10.956, "positions_angstrom": {"Ge": [[5.26, 8.42, 4.19], [7.97, 10.72, 10.01], [1.26, 7.27, 0.06], [5.38, 2.46, 7.79], [8.79, 2.61, 0.51], [7.33, 5.3, 8.05], [5.63, 7.86, 7.34], [5.68, 5.5, 2.29], [10.57, 6.96, 2.99], [2.54, 3.0, 9.98]], "In": [[6.17, 2.92, 4.54], [10.6, 6.87, 6.23], [8.57, 2.21, 7.84], [6.4, 10.88, 6.48], [8.17, 5.59, 0.51], [2.7, 6.82, 3.45], [7.84, 8.48, 2.01], [3.21, 3.47, 3.47], [1.32, 1.06, 7.19], [4.32, 6.08, 9.77], [3.63, 0.04, 4.5], [9.66, 7.56, 9.48], [0.58, 9.71, 4.29], [10.55, 9.97, 1.06], [3.9, 10.95, 8.98], [5.42, 3.1, 0.25], [7.51, 6.29, 4.64], [0.36, 3.92, 1.9]], "O": [[1.1, 3.54, 10.87], [6.63, 2.14, 6.46], [6.99, 3.61, 8.51], [4.72, 6.84, 2.94], [2.2, 9.94, 8.21], [4.82, 3.91, 2.13], [3.55, 8.81, 3.85], [6.87, 9.05, 7.42], [1.35, 10.23, 2.35], [0.89, 0.58, 0.22], [10.43, 0.14, 7.49], [8.52, 10.35, 0.79], [1.2, 5.5, 6.22], [9.55, 6.47, 4.45], [9.88, 2.25, 1.79], [0.28, 8.67, 10.59], [3.85, 0.16, 2.32], [9.06, 9.59, 9.19], [4.35, 8.61, 8.3], [7.04, 8.24, 3.97], [6.22, 10.28, 10.33], [7.86, 2.2, 3.64], [5.88, 6.35, 8.27], [3.22, 6.22, 7.81], [2.02, 4.9, 2.71], [2.45, 8.19, 6.14], [9.45, 2.18, 5.92], [1.8, 0.12, 5.36], [3.46, 5.01, 5.03], [2.77, 7.41, 10.16], [4.39, 3.82, 7.33], [5.85, 9.31, 1.94], [10.26, 0.42, 3.8], [7.85, 5.3, 6.43], [8.34, 10.44, 5.75], [4.59, 0.8, 7.18], [1.3, 7.27, 1.79], [3.91, 4.1, 10.11], [10.28, 5.26, 7.93], [6.16, 4.85, 4.05], [1.76, 2.02, 2.56], [6.03, 1.23, 1.29], [2.44, 1.62, 8.88], [10.08, 5.63, 1.93], [8.24, 5.94, 9.37], [10.54, 9.06, 5.97], [5.32, 7.36, 5.69], [8.44, 1.51, 10.15], [9.91, 8.62, 2.69], [9.12, 7.84, 7.42], [0.71, 7.59, 8.13], [10.49, 2.67, 8.53], [4.32, 2.05, 4.41], [10.69, 3.42, 3.91], [5.47, 10.16, 4.8], [7.38, 3.58, 0.88], [3.62, 10.39, 0.02], [2.03, 2.94, 6.32], [7.34, 6.23, 2.34], [3.27, 1.99, 0.41], [8.59, 7.61, 0.33], [5.3, 1.81, 9.44], [7.76, 0.32, 8.15], [9.58, 3.99, 10.62], [1.75, 4.19, 8.63], [5.72, 5.69, 0.39], [0.19, 6.04, 10.28], [0.86, 7.49, 4.21]], "W": [[2.69, 4.61, 6.63], [9.23, 9.77, 7.15], [10.94, 4.3, 9.23], [5.24, 10.64, 0.96], [2.4, 8.11, 7.84], [9.59, 2.04, 4.15], [2.22, 0.73, 1.4]]}}, "density": {"method": "The volume that VASP's r²SCAN+rVV10 gave after the learned potential's quench.", "known_error": "It was 4% from the measured density (root mean square) in 45 oxide glasses and dense films.", "g_per_cm3": 6.53}, "thermal_conductivity": {"method": "Calculated by the harmonic theory of Allen and Feldman, in r²SCAN+rVV10 without spin, by our plane-wave PAW DFT code. That relaxed the cell's atoms again at its volume, to 0.003 eV/Å, and found its force constants by perturbation theory, at 500 eV and Γ. They were interpolated to 4×4×4 wavevectors, with the long-ranged forces of the Born charges. A mode's diffusivity sums its couplings to the others by the heat flux, and we gave that sum's delta function a Gaussian's standard deviation of 1 meV, which is four spacings of the lower half of the modes. The modes have Bose–Einstein statistics, and the structure is frozen at every temperature. Anharmonicity, the long free paths of sound waves, any electrons' heat and a film's interfaces are left out.", "known_error": "It usually reads low, and it failed its check on films. For about 55 bulk oxide glasses at room temperature, it gave a median 0.8 of the measured value, and 0.65 to 1.1 for eight in ten. About a quarter of those were measured as diffusivities, which we multiplied by our own heat capacities. For 19 oxide and nitride films the median was 0.8 too, but that range was 0.5 to 1.6, and it predicted the changes between one laboratory's films no better than assuming none. In–Zn and In–Ga–Zn oxides read 0.45 to 0.75, and no oxide of Hf or Zr could be checked. Other temperatures are nearly unchecked, and the cold values can be much lower still, as Si₃N₄'s was at 100 K.", "cautions": ["Some of these results are doubtful; see the notes after them."], "at_300_k_w_per_m_k": 0.69, "along_x_y_and_z_at_300_k_w_per_m_k": [0.754, 0.661, 0.656], "by_temperature_w_per_m_k": {"100 K": 0.4, "150 K": 0.514, "200 K": 0.593, "250 K": 0.65, "300 K": 0.69, "400 K": 0.742, "500 K": 0.772, "600 K": 0.79}, "notes_on_the_results": {"cautions": ["In this cell, some interpolated modes away from Γ are imaginary, and are left out.", "In this cell, halving or doubling the Gaussian changes the value at 100 K by 13%."]}}, "dielectric_response": {"method": "Perturbation theory in r²SCAN+rVV10 by our DFT code, on a shifted 2×2×2 mesh, with the ions' part from the harmonic modes at Γ. One soft mode can dominate that part in a cell.", "known_error": "These weren't themselves checked against measurements. In 356 oxide cells both constants were a median 2% above those of a method in VASP, whose static constant erred by about 25% against measured oxides. That one was 1.6 to 1.8 times too high for five of nine films with much La or Zr, and only 0.4 to 0.6 of the four highest measured constants, those of Nb₂O₅, SrTa₂O₆, LaLuO₃ and a bismuth borate.", "electronic_dielectric_constant": 4.1, "static_dielectric_constant": 23.6, "mean_born_charges_e": {"Ge": 3.72, "In": 3.53, "O": -2.07, "W": 5.7}}, "run_times": ["r²SCAN+rVV10 relaxation, perturbation theory with a field and Allen–Feldman sums in our DFT code (103 atoms): 701 s on 16 vCPUs (AMD EPYC)."]}